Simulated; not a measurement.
{"formula": "Ce2Rh3Be", "space_group": "R-3m", "property": "magnetic ground state among collinear orders", "method": {"name": "r²SCAN", "program": "dft", "known_error": "On compounds of Ce, Yb and the actinides in our tests, it told rightly whether a magnet has a net moment or is an antiferromagnet in 29 of 41, and gave moments to 30 of 43 that have no magnetic order. Its competing phases and elements may have used any of our builds. Put on one zero, their energies agreed within 0.13 meV per atom in nine of ten, but about one magnetic run in fifty ended in another state."}, "notes": ["The moments are spins alone, and a site's is that within a sphere whose radius is about 0.4 of its atom's shortest bond.", "The polarisation is averaged over about 0.1 eV.", "r²SCAN leaves the 4f electron of trivalent Ce at the Fermi level, which can make an insulator a metal. A partly filled 4f shell has several states in r²SCAN, and a calculation can end in one that is up to 0.1 eV per atom above the lowest.", "r²SCAN can give a metal moments that are too large, or that the real one lacks, and can choose the wrong order.", "The moment on Ce is the spin alone, without the orbital moment, which opposes the spin and is usually larger."], "caution": "Some of these results are doubtful; see the notes after them.", "structure": {"cell": {"a": 5.607, "c": 11.174}, "sites": [["Ce", "6c", 0, 0, 0.3685], ["Rh", "9d", 0.5, 0, 0.5], ["Be", "3a", 0, 0, 0]], "relaxed_in": "r²SCAN", "starting_structure": "a calculated one from the Alexandria database"}, "values": {"magnetic_order": "ferromagnetic", "kind_of_order_is_decided_in_this_method": false, "net_moment_μB_per_formula_unit": 1.14, "magnetisation_T": 0.13, "site_moments_μB": {"Ce": 0.54, "Rh": -0.05}, "spin_polarisation_at_fermi_level_percent": 40, "list_of_orders": [{"order": "parallel spins", "energy_meV_per_magnetic_atom": 0}, {"order": "spins opposed in all of the Ce–Ce pairs at 3.33 Å and none at 5.55 Å", "energy_meV_per_magnetic_atom": 2.6}, {"order": "spins opposed in 1/3 of the Ce–Ce pairs at 3.33 Å and 2/3 at 5.55 Å", "energy_meV_per_magnetic_atom": 5.6}, {"order": "spins opposed in 2/3 of the Ce–Ce pairs at 3.33 Å and 2/3 at 5.55 Å", "energy_meV_per_magnetic_atom": 6.9}]}, "ground_state": {"method": "r²SCAN", "program": "dft", "energy_above_hull_meV_per_atom": 0}, "notes_on_the_results": {"notes": ["By their coarse meshes of k-points, the list's energies can be several meV off.", "The magnetic order is undecided, since the lowest states are too close to rank with confidence. One of them has opposed spins and no net moment, and the values are for another.", "This is the lowest state found from 11 collinear starts. The list's distances and energies, per Ce, are from rougher runs with fewer k-points, on the structure relaxed from parallel spins. With the full k-points, and relaxed only where that promised a gain, the best other state lies 3.1 meV per Ce higher. The list leaves out further states, from +8.1 up."]}}